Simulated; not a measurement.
{"formula": "LiNiH3", "space_group": "Pm-3m", "property": "Seebeck coefficient against doping and temperature", "of": {"carriers": "electrons"}, "method": {"name": "Boltzmann equation at a constant relaxation time, on r²SCAN's bands with spin–orbit coupling", "program": "The DFT code and BoltzTraP2 26.3.1", "known_error": "In our tests on six undoped semimetals at 300 K, it had the wrong sign in four, and missed the measured coefficients by 9 to 177 μV/K. In later tests with the DFT code on ScAs and WSi₂, whose bands overlap by over 1 eV, it had the right signs, and missed their small coefficients by up to 7 μV/K. Our only test on a doped crystal whose bands overlap by over 0.1 eV in r²SCAN was Cu₃SbSe₄, which is really a semiconductor, and there it missed measured coefficients by up to 340 μV/K."}, "notes": ["Each mass is that of one parabolic band with as many electrons and the same conductivity or Seebeck coefficient. Those are of the electrons alone, and count the undoped crystal's own among them.", "While one sign of carrier conducts, the coefficient depends on how the relaxation time changes with energy, and not on its length. The second set of values has scattering in proportion to the density of states, which in doped crystals missed measurements by more, nearly always falling short, and sometimes had the wrong sign. Among undoped semimetals it had the measured sign in CoSi, NbP, NbAs, TaAs and ScAs, but on r²SCAN's bands not in Fe₂VAl.", "Doping only moves the Fermi level in the static crystal's bands, which is crude at 10²¹ per cm³. Phonon drag and polarons are left out, and whether the crystal can be so doped or so heated isn't calculated."], "caution": "Some of these results are doubtful; see the notes after them.", "structure": {"cell": {"a": 3.216}, "sites": [["Li", "1a", 0, 0, 0], ["Ni", "1b", 0.5, 0.5, 0.5], ["H", "3c", 0, 0.5, 0.5]], "relaxed_in": "r²SCAN", "starting_structure": "a calculated one from the Materials Cloud three-dimensional crystals database, as copied in the data set Massive Atomic Diversity"}, "values": {"net_doping_per_cm3": [1e+18, 1e+19, 1e+20, 1e+21], "seebeck_coefficient_microvolt_per_K": {"300 K": [-1, -1, -2, -2], "600 K": [-4, -4, -4, -3], "900 K": [-5, -5, -5, -5]}, "seebeck_coefficient_with_scattering_by_density_of_states_microvolt_per_K": {"300 K": [-4, -4, -4, -4], "600 K": [-8, -8, -8, -8], "900 K": [-12, -12, -12, -11]}, "conductivity_over_relaxation_time_1e18_per_ohm_m_s": {"300 K": [800, 800, 800, 810], "600 K": [800, 800, 800, 810], "900 K": [800, 800, 800, 810]}, "undoped_seebeck_coefficient_microvolt_per_K": {"300 K": -1, "600 K": -4, "900 K": -5}, "undoped_seebeck_coefficient_with_scattering_by_density_of_states_microvolt_per_K": {"300 K": -4, "600 K": -8, "900 K": -12}, "undoped_conductivity_over_relaxation_time_1e18_per_ohm_m_s": {"300 K": 800, "600 K": 800, "900 K": 800}, "undoped_carriers_of_each_sign_per_cm3": {"300 K": 1.1e+22, "600 K": 1.1e+22, "900 K": 1.1e+22}, "fermi_level_above_the_conduction_band_bottom_eV": {"300 K": [1.88, 1.88, 1.88, 1.93], "600 K": [1.88, 1.88, 1.88, 1.93], "900 K": [1.88, 1.88, 1.89, 1.93]}, "conductivity_mass_in_electron_masses": {"300 K": [0.84, 0.84, 0.84, 0.85], "600 K": [0.84, 0.84, 0.84, 0.85], "900 K": [0.85, 0.85, 0.85, 0.85]}, "seebeck_mass_in_electron_masses": {"300 K": [1.1, 1.1, 1.1, 1.1], "600 K": [1.1, 1.1, 1.1, 1.1], "900 K": [1.1, 1.1, 1.1, 1.1]}, "highest_power_factor_over_relaxation_time_1e10_W_per_m_K2_s": {"300 K": 0.52, "600 K": 1.1, "900 K": 2.3}, "doping_at_that_power_factor_per_cm3": {"300 K": 7e+20, "600 K": 1e+17, "900 K": 1e+17}, "seebeck_coefficient_at_that_power_factor_microvolt_per_K": {"300 K": -3, "600 K": -4, "900 K": -5}, "overlap_of_these_bands_eV": 6.69}, "ground_state": {"method": "r²SCAN", "program": "dft", "energy_above_hull_meV_per_atom": 0, "magnetic_order": "none"}, "notes_on_the_results": {"notes": ["The undoped crystal's own electrons and holes change the coefficient by 10 μV/K or more up to 10²¹ per cm³ at 300 K, up to 10²¹ at 600 K and up to 10²¹ at 900 K, and the second set's often at heavier doping and lower temperature too. Those values hang on the overlap, and on giving electrons and holes the same relaxation time. r²SCAN can close a real gap. HSE06 gives these bands no gap.", "The bands have an overlap of 6.69 eV, against an overlap of 6.69 eV without spin–orbit coupling. A narrow gap or an overlap can change much with the method, and these results with it.", "Within 0.3 eV of their bottom, the conduction bands have minima at R (one valley). Valleys with a barrier of under 15 meV between them count as one.", "BoltzTraP2 interpolated the bands from 770 k-points that symmetry leaves distinct, and misses further points in and around the overlap by about 2 meV.", "If the real crystal has a gap, even HSE06 may leave it too narrow or closed, since the structure was relaxed without one, which can move the bonds that set it.", "The undoped values hang on the overlap, and the coefficient above all on the assumption that electrons and holes have the same relaxation time.", "The highest power factor is sought among the dopings of 10¹⁷ to 10²¹ per cm³ that give the coefficient the carriers' own sign, and leave the Fermi level within 0.5 eV of the overlap. At 600 and 900 K it is still rising at one of those limits. At 300, 600 and 900 K its coefficient is under 100 μV/K in size, so the carriers' own conduction of heat would leave a poor thermoelectric."]}, "run_times": {"this_property": ["r²SCAN+SOC single point with band energies (5 atoms, 1,458 k-points, bands at 55 k-points): 10 s on 4 vCPUs (AMD EPYC).", "r²SCAN+SOC single point with band energies, 3 runs (5 atoms, 1,458 k-points): from 7 s (bands at 266 k-points) to 7 s (bands at 241 k-points) on 16 vCPUs (AMD EPYC), summing to 21 s.", "BoltzTraP2, band interpolation and Boltzmann transport (5 atoms, 9 bands, 770 irreducible k-points): 66 s on 4 vCPUs (AMD EPYC).", "BoltzTraP2, band interpolation and search for valleys (5 atoms, 9 bands, 770 irreducible k-points): 53 s on 4 vCPUs (AMD EPYC).", "Together these used 14 vCPU-minutes."]}}